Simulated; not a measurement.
{"formula": "RhCuSi", "space_group": "P4/nmm", "property": "relaxed structure and formation energy", "method": {"name": "r²SCAN", "program": "dft", "known_error": "On alloys and other crystals with few anions or none in our tests, it missed measured formation enthalpies by 0.05 eV per atom and volumes by 1.5% on average. Its competing phases and elements may have used any of our builds. Put on one zero, their energies agreed within 0.13 meV per atom in nine of ten, but about one magnetic run in fifty ended in another state."}, "notes": ["A learned potential took the relaxation's first steps, and DFT finished it. No distortion of lower symmetry was looked for, except any that an order of spins or orbitals brings, so the crystal may be unstable against one.", "The hull is built from a list of measured and predicted phases of these elements, in the same method. Most of those were relaxed by a learned potential and then loosely by DFT, which in a few left the potential's cell as it was.", "In our tests the cohesive energies of 22 transition metals missed by 0.4 eV per atom on average, and a compound carries its elements' errors in proportion.", "The states at the Fermi level are averaged over about 0.1 eV.", "The formation energy is relative to fcc Rh, fcc Cu and diamond Si.", "Our list of phases has no other structure of this formula, so none was compared."], "values": {"formation_energy_eV_per_atom": -0.529, "energy_above_hull_meV_per_atom": 35, "cohesive_energy_eV_per_atom": 5.2, "band_gap_eV": 0.0, "states_at_fermi_level_per_eV_per_atom": 0.13, "unenhanced_sommerfeld_coefficient_mJ_per_K2_per_mol_of_atoms": 0.3, "density_g_per_cm3": 8.58, "volume_Å3_per_atom": 12.54, "magnetic_order": "none", "dimensions_of_bonding": 3, "is_polar": false, "nearest_neighbours_Å": {"Rh–Si": 2.32, "Cu–Si": 2.43}, "neighbours": {"Rh": "5 Si (1 at 2.32 and 4 at 2.51 Å), 4 Cu at 2.79 Å and 4 Rh at 3.08 Å", "Cu": "4 Si at 2.43 Å, 4 Cu at 2.47 Å and 4 Rh at 2.79 Å [cuboctahedron]", "Si": "5 Rh (1 at 2.32 and 4 at 2.51 Å) and 4 Cu at 2.43 Å"}, "shortest_distances_of_other_pairs_Å": {"Si–Si": 3.49}, "lowest_mixture_of_other_formulas": [{"formula": "RhSi", "space_group": "Pnma", "share_of_atoms": 0.667, "formation_energy_eV_per_atom": -0.846, "structure_is_from": "the Materials Project"}, {"formula": "Cu", "share_of_atoms": 0.333}], "energy_above_that_mixture_meV_per_atom": 35}, "structure": {"origin_choice": 2, "cell": {"a": 3.49, "c": 6.179}, "sites": [["Rh", "2c", 0.25, 0.25, 0.3514], ["Cu", "2a", 0.75, 0.25, 0], ["Si", "2c", 0.25, 0.25, 0.7266]], "relaxed_in": "r²SCAN", "before_relaxation": {"source": "a calculated one from the Alexandria database", "space_group": "P4/nmm", "origin_choice": 2, "cell": {"a": 3.522, "c": 6.253}, "sites": [["Rh", "2c", 0.25, 0.25, 0.3515], ["Cu", "2a", 0.75, 0.25, 0], ["Si", "2c", 0.25, 0.25, 0.7261]]}}, "notes_on_the_results": {"notes": ["No lower state came from starting with parallel spins."]}, "run_times": {"relaxation_and_ground_state": ["The learned potential PET-MAD, first guess at the structure, which DFT may not use (6 atoms): 12 s on 4 vCPUs (AMD EPYC).", "r²SCAN single point, 5 runs (6 atoms): from 5 s (392 k-points, light settings) to 10 s (392 k-points, spin-polarised, light settings) on 4 vCPUs (AMD EPYC), summing to 37 s.", "r²SCAN relaxation (6 atoms, 486 k-points, 5 steps): 10 s on 4 vCPUs (AMD EPYC).", "r²SCAN relaxation (6 atoms, 1,152 k-points, 4 steps): 8 s on 16 vCPUs (AMD EPYC).", "r²SCAN single point with band energies (6 atoms, 576 k-points, bands at 270 k-points): 13 s on 4 vCPUs (AMD EPYC).", "Together these used 6.9 vCPU-minutes."]}}